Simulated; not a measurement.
{"formula": "BaCu2Zn", "space_group": "R-3m", "property": "orbital make-up of the electronic states", "method": {"name": "r²SCAN, with Löwdin's projections of the states", "program": "our DFT code", "known_error": "In our tests on 61 crystals, our DFT code and VASP agreed within 0.05 eV on a centre and 1 point on a share nine times in ten, but another choice of orbitals often changes a share by 10 to 60% of itself, and typically moves a centre by 0.1 eV, or by 0.3 for an early metal's d and 0.7 for a metal's p."}, "notes": ["Our DFT code projects the states on free atoms' orbitals, made orthogonal by Löwdin's method, and our own script averages over energy, so counts and shares are approximate.", "A shell's centre is the mean energy of the middle 80% of its filled states, over all its element's atoms, and its marks are the means around their 10% and 90% points. Its count includes its share of the bonds, so a formally empty shell has one too.", "In our tests against measurement (in arXiv:1505.05245 and arXiv:2007.11150), r²SCAN put the d states of Zn and Cd 1.6 to 3.2 eV too high.", "Energies are from the Fermi level, and states are counted down to −12 eV, or −17 for Ba 5p and Zn 3d. A shell may have gaps between its marks, so its centre is a mean and needn't be a level. Weight in a distant band can pull a mark far out, and the centre too.", "Densities of states are of both spins, and are converged to about 5%, except beside narrow peaks and in dips. Those at the Fermi level are averaged over about 0.1 eV, so beside a steep edge they take in its tail.", "The empty d shell of Ba is projected on for the shares, and not for the counts.", "The d shell of Ba is wide enough to take in part of the neighbours' states, so its weight at the Fermi level can be too high.", "These states are calculated without spin–orbit coupling, which would split Ba 5p."], "caution": "Some of these results are doubtful; see the notes after them.", "values": {"filled_shells": {"Ba 5p": {"electrons_per_atom": 6.0, "centre_eV": -14.21, "lower_mark_eV": -14.4, "upper_mark_eV": -14.0}, "Cu 3d": {"electrons_per_atom": 9.8, "centre_eV": -3.13, "lower_mark_eV": -3.9, "upper_mark_eV": -2.4}, "Zn 3d": {"electrons_per_atom": 10.0, "centre_eV": -7.43, "lower_mark_eV": -7.6, "upper_mark_eV": -7.2}}, "states_at_the_fermi_level_per_eV_per_atom": 0.6, "mean_states_per_eV_per_atom_in_ranges_from_the_fermi_level": {"−1.5 to 0 eV": 0.4, "−0.3 to 0 eV": 0.43, "0 to 0.3 eV": 0.65, "0 to 1.5 eV": 0.64}, "shares_at_the_fermi_level_percent": {"Ba 5d": 43, "Cu 3d": 8, "the rest": 49}, "states_at_the_fermi_level_per_eV_per_atom_of_its_element": {"Ba 5d": 1.03, "Cu 3d": 0.099, "Zn 3d": 0.009}}, "structure": {"cell": {"a": 4.306, "c": 16.663}, "sites": [["Ba", "3a", 0, 0, 0], ["Cu", "6c", 0, 0, 0.1859], ["Zn", "3b", 0, 0, 0.5]], "relaxed_in": "r²SCAN", "starting_structure": "a calculated one from the Alexandria database"}, "ground_state": {"method": "r²SCAN", "program": "our DFT code", "energy_above_hull_meV_per_atom": 0, "magnetic_order": "none"}, "notes_on_the_results": {"notes": ["Within 1.5 eV of the Fermi level the density of states, per eV and atom and averaged over about 0.1 eV, is highest (0.78) at +0.95 eV. Within 1.5 eV of the Fermi level it is lowest (0.32) at −0.30 eV.", "The rest of the states lies in shells that aren't named, such as most elements' outer s, or in no orbital, as between the atoms. At the Fermi level it is so large that the named shells are a poor description. Most metals' empty p shells aren't projected on, so their neighbours' counts and shares take in part of that weight."]}, "run_times": {"this_property": ["Our DFT code, r²SCAN single point with density of states, 2 runs (4 atoms, 10×10×10 k-mesh, 18×18×18 k-mesh for the density of states): 13 to 14 s each on 16 vCPUs (AMD EPYC).", "Of these, the runs added for the analysis of the shells (methods run: r²SCAN) used 3.5 vCPU-minutes.", "Of these, the runs added for the analysis of the Fermi level (methods run: r²SCAN) used 3.7 vCPU-minutes.", "A calculation may also rest on runs that weren't added for it."]}}